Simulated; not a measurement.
{"formula": "LuY3O6", "space_group": "C2", "property": "point defect", "of": {"defect": "N on O's site", "site": ["O", "4c", 0.1417, 0.3798, 0.2587]}, "method": {"name": "HSE06 supercell at one k-point, with the atoms held where r²SCAN left them after a search in PBEsol, and corrected for its size", "program": "VASP 6.6.1, with our DFT code for the band gap and the permittivities, and pydefect 0.10.1 for the correction"}, "notes": ["The remaining notes are on the crystal's structure and ground state.", "The gap in r²SCAN is typically 20 to 30% too narrow, by our tests."], "caution": "Some of these results are doubtful; see the notes after them.", "values": {"host_band_gap_eV": 5.59, "stable_charges": [3, 2, 0, -1], "further_charges_may_be_stable": true, "transition_levels": [{"charges": "+3/+2", "above_valence_band_eV": 1.07, "below_conduction_band_eV": 4.52}, {"charges": "+2/0", "above_valence_band_eV": 1.7, "below_conduction_band_eV": 3.89}, {"charges": "0/-1", "above_valence_band_eV": 2.35, "below_conduction_band_eV": 3.24}]}, "structure": {"cell": {"a": 14.913, "b": 10.548, "c": 10.543, "beta": 134.99}, "sites": [["Lu", "2a", 0, 0, 0], ["Lu", "2a", 0, 0.498, 0], ["Lu", "4c", 0.249, 0.2819, 0.2166], ["Y", "2b", 0, 0.0636, 0.5], ["Y", "2b", 0, 0.5656, 0.5], ["Y", "4c", 0.0009, 0.2808, 0.2478], ["Y", "4c", 0.0005, 0.7827, 0.7504], ["Y", "4c", 0.2174, 0.5319, 0.4671], ["Y", "4c", 0.2187, 0.0319, 0.969], ["Y", "4c", 0.249, 0.7819, 0.2809], ["O", "4c", 0.0959, 0.6501, 0.2038], ["O", "4c", 0.0981, 0.4119, 0.4879], ["O", "4c", 0.0995, 0.1517, 0.995], ["O", "4c", 0.1017, 0.9104, 0.7087], ["O", "4c", 0.128, 0.9249, 0.2778], ["O", "4c", 0.1285, 0.423, 0.9793], ["O", "4c", 0.1301, 0.1409, 0.4787], ["O", "4c", 0.1305, 0.6427, 0.7814], ["O", "4c", 0.1395, 0.8818, 0.0202], ["O", "4c", 0.1409, 0.1842, 0.7626], ["O", "4c", 0.1417, 0.3798, 0.2587], ["O", "4c", 0.1432, 0.6863, 0.5239]], "relaxed_in": "r²SCAN", "starting_structure": "a guess, made by putting other elements into another crystal's structure, and relaxing or resizing it with learned potentials"}, "ground_state": {"method": "r²SCAN", "program": "our DFT code", "energy_above_hull_meV_per_atom": 2, "magnetic_order": "none"}, "notes_on_the_results": {"notes": ["Charges from +3 to −1 were calculated, in a supercell of 80 atoms whose images lie 10.5 Å apart. There, at one mean-value k-point, away from Γ, VASP relaxed 20 defect structures with PBEsol, and then, with r²SCAN, the best at each charge that the defect held. A relaxation stops, often at its first step in the second functional, once it is predicted to gain under 4 meV more in the first or 8 meV in the second, and that gain is counted. One that runs out of steps may have up to 50 meV left. The size correction (after Kumagai and Oba) uses a static permittivity of 12.7 to 12.9 by axis. Of three sites it is on the one that is lowest at a charge of −1, by 0.04 and 0.04 eV in PBEsol. Its other charges were started only there, and on another site its levels may differ. Of the twelve sites that O has, only three were calculated.", "VASP then ran HSE06 on five of the defect's structures and on the perfect cell, with the atoms held. Those are the states that were stable in r²SCAN or might become so, and the hybrid hasn't tested any other charge. The valence-band top is the perfect cell's highest level, moved by r²SCAN's step from its k-point to the true top, and the gap of 5.6 eV is HSE06's by our DFT code.", "As the Fermi level rises through the gap, the defect's charge goes from +3 to +2, then 0, then −1. (+3/+2) lies 1.07 eV above the valence-band top and 4.52 eV below the conduction-band bottom. (+2/0) lies 1.70 eV above the valence-band top and 3.89 eV below the conduction-band bottom. It takes more than one electron at once (negative U), and there the charge +1 lies 0.41 eV higher. (0/−1) lies 2.35 eV above the valence-band top and 3.24 eV below the conduction-band bottom.", "Counting from the valence-band top, the study from r²SCAN's energies, in the same gap, has (+3/+2) at 1.09 eV; (+2/0) at 1.58 eV; (0/−1) at 2.41 eV.", "At a charge of −1, it has 2 Lu at 2.16 to 2.25 Å and 2 Y at 2.22 Å, where O had 2 Lu at 2.20 to 2.30 Å and 2 Y at 2.27 Å. At a charge of 0, with one unpaired electron and 73% of the atoms' spin on one N, it has 2 Lu at 2.23 to 2.38 Å and 2 Y at 2.34 Å, where O had 2 Lu at 2.20 to 2.30 Å and 2 Y at 2.27 Å. At a charge of +2, with one unpaired electron and 62% of the atoms' spin on one N, it has 1 O at 1.39 Å and 1 Lu at 2.25 Å, where O had 2 Lu at 2.20 to 2.30 Å and 2 Y at 2.27 Å (of which 1 Lu is now 3.44 Å away and 2 Y are now 2.53 to 2.59 Å away), and lies 1.0 Å off the site, and one O atom has moved 0.8 Å towards the defect's site. At a charge of +3, with two unpaired electrons and 88% of the atoms' spin on one N and one O, it has 1 O at 1.28 Å and 1 Lu at 2.37 Å, where O had 2 Lu at 2.20 to 2.30 Å and 2 Y at 2.27 Å (of which 1 Lu is now 3.57 Å away and 2 Y are now 2.64 to 2.72 Å away), and lies 1.1 Å off the site, and one O atom has moved 0.8 Å towards the defect's site.", "At a charge of +3, HSE06 leaves a force of 1.0 eV/Å, net of any in the perfect cell, on an atom, so that state might gain up to some tenths of an eV by relaxing.", "No charge more positive than +3 was calculated, though it may reach one, so a level may be missing. Each charge's spin was chosen at a k-point that splits degenerate levels, and in PBEsol unless another came close there, so a higher one may be the true one. Only the nearest neighbours are listed, so longer bonds may be left out.", "HSE06 often makes so wide a gap too narrow, by a few tenths of an eV or, in the widest, by over 2 eV, so levels may lie further from one edge or both than is given, and one just inside the true gap may be missed."], "on_the_method": {"known_error": "Only two deep acceptors' levels were checked, which were 0.06 and 0.13 eV deeper than measured."}}, "run_times": {"this_property": ["Our DFT code, r²SCAN single point (40 atoms, 24 k-points): 16 s on 16 vCPUs (AMD EPYC).", "Our DFT code, HSE06 single point with band energies (40 atoms, 2×2×2 k-mesh, bands at 2 k-points): 5.1 min on 16 vCPUs (AMD EPYC).", "Our DFT code, r²SCAN single point with band energies (40 atoms, 32 k-points, bands at 4 k-points): 25 s on 16 vCPUs (AMD EPYC).", "Our DFT code, r²SCAN DFPT Γ-point phonons, permittivity and Born charges with their ground state (40 atoms, 24 k-points, further k-points of its own for the field's response): 5.0 min on 16 vCPUs (AMD EPYC).", "pydefect, finite-size charge corrections, 26 runs: 2 to 3 s each on 4 vCPUs, summing to 57 s.", "Its runs, timed or not, include those on the perfect crystal, and the semilocal search for the defect's structures."]}}